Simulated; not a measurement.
{"formula": "MnTa3(PO4)6", "space_group": "P1", "property": "band gap and magnetic moments under pressure", "method": {"name": "r²SCAN+U (U = 1.7 eV on Mn), from cells of slightly less and more volume with the shape and atoms relaxed, at 0 K", "program": "dft", "known_error": "In our tests of r²SCAN on nine mostly stiff crystals without moments, the gap's dE/d ln V was on average 1.0 eV from the measured one and its dE/dP 7 meV per GPa, though a soft crystal's error per GPa can be many times that, and those tests say nothing of a magnet's slopes."}, "notes": ["The slopes leave out spin–orbit coupling, which can change them.", "The remaining notes are on the crystal's structure and ground state.", "In our tests on oxides, the gap in r²SCAN with a U missed measured ones by 0.5 eV on average, and was about as often too wide as too narrow.", "r²SCAN+U can choose the wrong magnetic order, or give one to a crystal that really has none.", "With a U, an order of the d orbitals can distort a crystal far more than it really does."], "caution": "Some of these results are doubtful; see the notes after them.", "values": {"gap_slope_with_pressure_meV_per_GPa": -2.4, "gap_slope_with_log_volume_eV": 0.15, "least_direct_gap_slope_with_log_volume_eV": -0.14, "log_moment_slope_with_log_volume": 0.0, "hydrostatic_bulk_modulus_GPa": 63.4}, "structure": {"cell": {"a": 8.564, "b": 8.609, "c": 8.881, "alpha": 90.75, "beta": 118.04, "gamma": 119.62}, "sites": [["Mn", "1a", 0, 0, 0], ["Ta", "1a", 0.4223, 0.7106, 0.1376], ["Ta", "1a", 0.4279, 0.2131, 0.6456], ["Ta", "1a", 0.994, 0.4969, 0.4938], ["P", "1a", 0.2038, 0.8223, 0.3146], ["P", "1a", 0.2055, 0.8906, 0.823], ["P", "1a", 0.4881, 0.3808, 0.311], ["P", "1a", 0.4964, 0.6107, 0.8161], ["P", "1a", 0.9292, 0.3204, 0.8211], ["P", "1a", 0.93, 0.1045, 0.308], ["O", "1a", 0.0434, 0.8916, 0.8474], ["O", "1a", 0.0459, 0.8399, 0.1591], ["O", "1a", 0.082, 0.6379, 0.3487], ["O", "1a", 0.0854, 0.7288, 0.6521], ["O", "1a", 0.1132, 0.505, 0.9817], ["O", "1a", 0.1255, 0.1358, 0.4805], ["O", "1a", 0.2848, 0.5585, 0.6462], ["O", "1a", 0.3195, 0.2066, 0.1519], ["O", "1a", 0.3431, 0.074, 0.7952], ["O", "1a", 0.3449, 0.9855, 0.4909], ["O", "1a", 0.3618, 0.8647, 0.9824], ["O", "1a", 0.3634, 0.8122, 0.2854], ["O", "1a", 0.4683, 0.5495, 0.2817], ["O", "1a", 0.4676, 0.6095, 0.9753], ["O", "1a", 0.4936, 0.3529, 0.4842], ["O", "1a", 0.5118, 0.442, 0.7907], ["O", "1a", 0.6803, 0.7925, 0.8424], ["O", "1a", 0.7101, 0.4461, 0.3486], ["O", "1a", 0.7178, 0.2771, 0.7951], ["O", "1a", 0.7289, 0.9186, 0.2735], ["O", "1a", 0.9054, 0.2644, 0.3435], ["O", "1a", 0.919, 0.3635, 0.6497], ["O", "1a", 0.9517, 0.1085, 0.1485], ["O", "1a", 0.9535, 0.1617, 0.8423]], "relaxed_in": "r²SCAN+U (U = 1.7 eV on Mn)", "starting_structure": "a guess, made by putting other elements into another crystal's structure, and relaxing or resizing it with learned potentials"}, "ground_state": {"method": "r²SCAN+U", "program": "dft", "energy_above_hull_meV_per_atom": 0, "band_gap_eV": 1.4, "band_gap_with_spin_orbit_eV": 1.4, "magnetic_order": "ferromagnetic", "kind_of_order_is_decided_in_this_method": false}, "notes_on_the_results": {"notes": ["With 2% less and more volume (steps of 0.02 in ln V), and the shape and atoms relaxed, in the same magnetic order, the pressure changes by +1.17 and −1.37 GPa, which is a bulk modulus of 63.4 GPa. Each 1% of volume changes a by 0.22%, b by 0.26% and c by 0.46%, and the angles too.", "The r²SCAN+U gap changes by −3 meV when squeezed and by +3 meV when stretched, so dE/d ln V is 0.15 eV and dE/dP is −2.4 meV per GPa.", "The least direct gap changes by +2 meV when squeezed and by −4 meV when stretched, so its dE/d ln V is −0.14 eV and its dE/dP is 2.3 meV per GPa.", "The integral of the spin density's size, which is 0.12 μB per atom, changes by +0.01% when squeezed and by 0.00% when stretched, so d ln m/d ln V is 0.00. The net moment doesn't change.", "A slope of under 1 eV in the volume is within the method's error, so even its sign is unsure.", "The remaining notes are on the crystal's structure and ground state.", "The crystal's relaxation began in space group R3 with 34 atoms in the primitive cell, and didn't keep that symmetry.", "The magnetic order is undecided, since the lowest states are too close to rank with confidence. The spins lie 8.6 Å or more apart and hardly couple, so they would be paramagnetic at all but the lowest temperatures.", "The gap depends on the order: in r²SCAN+U and on the same k-points, another state, with opposed spins and no net moment, has a gap that is 0.08 eV wider."]}, "run_times": {"this_property": ["r²SCAN+U relaxation in a fixed cell, 11 runs (34 atoms, 108 k-points, spin-polarised): from 1.9 min (1 step) to 9.4 min (8 steps) on 16 vCPUs (AMD EPYC), summing to 72 min.", "r²SCAN+U single point with band energies, 3 runs (34 atoms, 108 k-points, bands at 50 k-points, spin-polarised): 1.7 to 2.2 min each on 16 vCPUs (AMD EPYC), summing to 5.7 min.", "Together these used 21 vCPU-hours."]}}